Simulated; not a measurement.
{"material": "CdS₀.₆₈₇₅Te₀.₃₁₂₅/AlAs₀.₁₂₅Sb₀.₈₇₅ on InAs(110)", "family": "junctions between semiconductors of different families", "design": {"substrate": "InAs", "face": "110", "first": "CdS0.6875Te0.3125", "second": "AlAs0.125Sb0.875"}, "junction": "CdS₀.₆₈₇₅Te₀.₃₁₂₅/AlAs₀.₁₂₅Sb₀.₈₇₅ on InAs(110)", "substrate": "InAs", "face": "110", "method": "VASP. Each layer is strained to the substrate's lattice and relaxed in r²SCAN+rVV10. Its band edges are HSE06's, plus the shift that spin–orbit coupling gives the valence edge in r²SCAN. A superlattice of the two, relaxed in r²SCAN, lines them up. An alloy's conduction edge is the centre of its lowest unfolded valley. Its valence edge comes from the centre of its cell's three top levels, split again by the standard three-band formula, with its parents' calculated splitting under this strain and the cell's own strength of spin–orbit coupling.", "check_against_measurements": {"summary": "Against 14 measured junctions between families, the barrier for holes missed by 0.38 eV on average and by up to 0.75. Ten have germanium or its tin alloy as one side, six of them from one laboratory, and all ten steps came out too large in size. Only two join a III–V to a II–VI, and both came out about 0.2 eV too small. The other two, with silicon and copper chloride, came out 0.6 eV too small, and silicon-rich layers were left out of these rules after that was seen. Ten were measured on (001), where the offset depends on the interface's make-up, and all were calculated on (110). Barriers for electrons missed by 0.34 on average, their changes were no better than predicting none, and the gaps weren't scored.", "properties": {"barrier for holes": {"bar": "missed, with values 0.38 eV off on average against a bar of 0.34, though its error in a change is 0.17 where predicting no change has 0.49", "least_change_taken_as_resolved": "0.65 eV"}}, "failed": {"barrier for electrons": "an error in a change of 0.34 eV, against a bar of 0.17 and 0.33 for predicting no change"}}, "limits": "The atoms are at rest and the interfaces abrupt. Each layer is taken as coherent and uniform, whether or not it could be grown so. This method's gaps are mostly too small, by up to about 0.3 eV in cubic III–V compounds, 0.5 in cubic II–VI ones and 0.9 in ZnO, so it can close a narrow gap that is really open. Real interfaces between families mix and dope each other, which is left out. Against the centre of the top levels in cells of 256 atoms, in r²SCAN without spin–orbit coupling, an alloy's valence edge was mostly within 0.04 eV, but up to 0.12 too low in alloys of very unlike anions, whose highest, partly localised level lay up to 0.18 above it. The small cell also mixes the valleys, so the conduction edge can lie 0.3 eV above the cell's lowest level, and is then uncertain by about 0.1.", "definition": "A barrier is the step in energy that a carrier meets in passing from the first layer into the second, as the mean of the superlattice's two interfaces. For electrons it is the second layer's conduction edge less the first's, and for holes the first layer's valence edge less the second's.", "barriers_eV": {"HSE06": {"electrons": 1.116, "holes": -0.865}, "HSE06 with spin–orbit coupling": {"electrons": 1.116, "holes": -0.91}}, "alignment_as_calculated": "of type II, with electrons in the first layer and holes in the second, whose edges lie 0.37 eV apart (within the method's error of touching)", "first_layer": {"material": "CdS0.6875Te0.3125", "cell": "one special quasirandom structure of 32 atoms", "unstrained_a_by_Vegards_law_A": 6.071, "mean_strain_in_plane_percent": 0.25, "strain_along_growth_axis_percent": -0.33, "mean_tensile_stress_in_plane_GPa": 0.3, "mean_bond_lengths_A": {"Cd–S": 2.565, "Cd–Te": 2.791}, "band_gap_eV": {"HSE06": 1.428, "HSE06 with spin–orbit coupling": 1.282}, "HSE06_valleys_above_conduction_edge_eV": {"Γ": [0.0], "L": [1.68, 1.68, 1.72, 1.71], "X": [2.2, 2.2, 2.18], "Δ": [2.31, 2.31, 2.3]}, "splitting_of_top_two_valence_bands_from_its_parents_under_this_strain_eV": 0.014, "small_cells_own_highest_level_above_the_valence_edge_eV": 0.108, "structure_before_relaxing": {"cell_A": [[8.607, 0.0, 0.0], [0.0, 12.172, 0.0], [0.0, 0.0, 8.573]], "symbols": ["Cd", "S", "Cd", "S", "Cd", "Te", "Cd", "S", "Cd", "S", "Cd", "S", "Cd", "S", "Cd", "Te", "Cd", "S", "Cd", "S", "Cd", "S", "Cd", "S", "Cd", "S", "Cd", "Te", "Cd", "Te", "Cd", "Te"], "positions_A": [[0.0, 0.0, 1.072], [0.0, 1.522, 3.215], [2.152, 3.043, 3.215], [2.152, 4.564, 1.072], [0.0, 0.0, 5.358], [0.0, 1.522, 7.501], [2.152, 3.043, 7.501], [2.152, 4.564, 5.358], [0.0, 6.086, 1.072], [0.0, 7.608, 3.215], [2.152, 9.129, 3.215], [2.152, 10.65, 1.072], [0.0, 6.086, 5.358], [0.0, 7.608, 7.501], [2.152, 9.129, 7.501], [2.152, 10.65, 5.358], [4.303, 0.0, 1.072], [4.303, 1.522, 3.215], [6.455, 3.043, 3.215], [6.455, 4.564, 1.072], [4.303, 0.0, 5.358], [4.303, 1.522, 7.501], [6.455, 3.043, 7.501], [6.455, 4.564, 5.358], [4.303, 6.086, 1.072], [4.303, 7.608, 3.215], [6.455, 9.129, 3.215], [6.455, 10.65, 1.072], [4.303, 6.086, 5.358], [4.303, 7.608, 7.501], [6.455, 9.129, 7.501], [6.455, 10.65, 5.358]]}, "structure_after_relaxing": {"cell_A": [[8.607, 0.0, 0.0], [0.0, 12.172, 0.0], [0.0, 0.0, 8.557]], "symbols": ["Cd", "S", "Cd", "S", "Cd", "Te", "Cd", "S", "Cd", "S", "Cd", "S", "Cd", "S", "Cd", "Te", "Cd", "S", "Cd", "S", "Cd", "S", "Cd", "S", "Cd", "S", "Cd", "Te", "Cd", "Te", "Cd", "Te"], "positions_A": [[0.151, 0.014, 1.236], [0.016, 1.691, 3.15], [2.147, 3.086, 3.209], [2.141, 4.568, 1.127], [-0.009, 0.182, 5.165], [0.013, 1.657, 7.523], [2.278, 3.274, 7.485], [2.141, 4.569, 5.289], [0.001, 5.988, 1.081], [0.034, 7.462, 3.188], [2.155, 8.947, 3.081], [2.177, 10.65, 1.14], [0.016, 6.023, 5.335], [0.059, 7.434, 7.508], [1.994, 9.132, 7.646], [2.165, 10.649, 5.305], [4.163, 0.148, 1.07], [4.282, 1.662, 3.177], [6.456, 3.054, 3.193], [6.468, 4.566, 1.126], [4.288, 0.307, 5.366], [4.277, 1.683, 7.531], [6.316, 3.236, 7.497], [6.467, 4.566, 5.29], [4.307, 5.895, 1.218], [4.264, 7.48, 3.185], [6.448, 8.792, 3.2], [6.437, 10.658, 1.123], [4.295, 5.931, 5.19], [4.273, 7.489, 7.501], [6.643, 8.965, 7.488], [6.421, 10.652, 5.291]]}}, "second_layer": {"material": "AlAs0.125Sb0.875", "cell": "one special quasirandom structure of 32 atoms", "unstrained_a_by_Vegards_law_A": 6.102, "mean_strain_in_plane_percent": -0.26, "strain_along_growth_axis_percent": 0.2, "mean_tensile_stress_in_plane_GPa": -0.3, "mean_bond_lengths_A": {"Al–As": 2.51, "Al–Sb": 2.659}, "band_gap_eV": {"HSE06": 1.679, "HSE06 with spin–orbit coupling": 1.487}, "HSE06_valleys_above_conduction_edge_eV": {"X": [0.03, 0.03, 0.0], "Δ": [0.02, 0.05, 0.01], "L": [0.27, 0.25, 0.21, 0.23], "Γ": [0.51]}, "splitting_of_top_two_valence_bands_from_its_parents_under_this_strain_eV": 0.023, "small_cells_own_highest_level_above_the_valence_edge_eV": 0.003, "structure_before_relaxing": {"cell_A": [[8.607, 0.0, 0.0], [0.0, 12.172, 0.0], [0.0, 0.0, 8.643]], "symbols": ["Al", "As", "Al", "Sb", "Al", "Sb", "Al", "As", "Al", "Sb", "Al", "Sb", "Al", "Sb", "Al", "Sb", "Al", "Sb", "Al", "Sb", "Al", "Sb", "Al", "Sb", "Al", "Sb", "Al", "Sb", "Al", "Sb", "Al", "Sb"], "positions_A": [[0.0, 0.0, 1.08], [0.0, 1.522, 3.241], [2.152, 3.043, 3.241], [2.152, 4.564, 1.08], [0.0, 0.0, 5.402], [0.0, 1.522, 7.563], [2.152, 3.043, 7.563], [2.152, 4.564, 5.402], [0.0, 6.086, 1.08], [0.0, 7.608, 3.241], [2.152, 9.129, 3.241], [2.152, 10.65, 1.08], [0.0, 6.086, 5.402], [0.0, 7.608, 7.563], [2.152, 9.129, 7.563], [2.152, 10.65, 5.402], [4.303, 0.0, 1.08], [4.303, 1.522, 3.241], [6.455, 3.043, 3.241], [6.455, 4.564, 1.08], [4.303, 0.0, 5.402], [4.303, 1.522, 7.563], [6.455, 3.043, 7.563], [6.455, 4.564, 5.402], [4.303, 6.086, 1.08], [4.303, 7.608, 3.241], [6.455, 9.129, 3.241], [6.455, 10.65, 1.08], [4.303, 6.086, 5.402], [4.303, 7.608, 7.563], [6.455, 9.129, 7.563], [6.455, 10.65, 5.402]]}, "structure_after_relaxing": {"cell_A": [[8.607, 0.0, 0.0], [0.0, 12.172, 0.0], [0.0, 0.0, 8.646]], "symbols": ["Al", "As", "Al", "Sb", "Al", "Sb", "Al", "As", "Al", "Sb", "Al", "Sb", "Al", "Sb", "Al", "Sb", "Al", "Sb", "Al", "Sb", "Al", "Sb", "Al", "Sb", "Al", "Sb", "Al", "Sb", "Al", "Sb", "Al", "Sb"], "positions_A": [[0.017, 0.12, 1.193], [0.026, 1.555, 3.264], [2.055, 3.045, 3.34], [2.134, 4.523, 1.095], [0.002, 0.098, 5.299], [0.02, 1.539, 7.553], [2.141, 3.132, 7.456], [2.131, 4.528, 5.378], [0.005, 6.086, 1.08], [0.016, 7.574, 3.265], [2.151, 9.131, 3.243], [2.13, 10.681, 1.099], [0.105, 5.992, 5.402], [0.016, 7.575, 7.541], [2.135, 9.156, 7.566], [2.129, 10.679, 5.388], [4.29, 0.031, 1.087], [4.289, 1.558, 3.26], [6.565, 2.958, 3.253], [6.472, 4.532, 1.105], [4.304, 0.005, 5.399], [4.279, 1.551, 7.549], [6.459, 3.045, 7.562], [6.468, 4.542, 5.384], [4.297, 6.06, 1.094], [4.285, 7.573, 3.264], [6.454, 9.106, 3.259], [6.478, 10.679, 1.099], [4.192, 5.97, 5.387], [4.286, 7.575, 7.543], [6.471, 9.131, 7.55], [6.48, 10.678, 5.387]]}}, "superlattice_before_relaxing": {"cell_A": [[8.607, 0.0, 0.0], [0.0, 12.172, 0.0], [0.0, 0.0, 34.407]], "symbols": ["Cd", "S", "Cd", "S", "Cd", "Te", "Cd", "S", "Cd", "S", "Cd", "S", "Cd", "S", "Cd", "Te", "Cd", "S", "Cd", "S", "Cd", "S", "Cd", "S", "Cd", "S", "Cd", "Te", "Cd", "Te", "Cd", "Te", "Cd", "S", "Cd", "S", "Cd", "Te", "Cd", "S", "Cd", "S", "Cd", "S", "Cd", "S", "Cd", "Te", "Cd", "S", "Cd", "S", "Cd", "S", "Cd", "S", "Cd", "S", "Cd", "Te", "Cd", "Te", "Cd", "Te", "Al", "As", "Al", "Sb", "Al", "Sb", "Al", "As", "Al", "Sb", "Al", "Sb", "Al", "Sb", "Al", "Sb", "Al", "Sb", "Al", "Sb", "Al", "Sb", "Al", "Sb", "Al", "Sb", "Al", "Sb", "Al", "Sb", "Al", "Sb", "Al", "As", "Al", "Sb", "Al", "Sb", "Al", "As", "Al", "Sb", "Al", "Sb", "Al", "Sb", "Al", "Sb", "Al", "Sb", "Al", "Sb", "Al", "Sb", "Al", "Sb", "Al", "Sb", "Al", "Sb", "Al", "Sb", "Al", "Sb"], "positions_A": [[0.151, 0.014, 1.236], [0.016, 1.691, 3.15], [2.147, 3.086, 3.209], [2.141, 4.568, 1.127], [8.598, 0.182, 5.165], [0.013, 1.657, 7.523], [2.278, 3.274, 7.485], [2.141, 4.569, 5.289], [0.001, 5.988, 1.081], [0.034, 7.462, 3.188], [2.155, 8.947, 3.081], [2.177, 10.65, 1.14], [0.016, 6.023, 5.335], [0.059, 7.434, 7.508], [1.994, 9.132, 7.646], [2.165, 10.649, 5.305], [4.163, 0.148, 1.07], [4.282, 1.662, 3.177], [6.456, 3.054, 3.193], [6.468, 4.566, 1.126], [4.288, 0.307, 5.366], [4.277, 1.683, 7.531], [6.316, 3.236, 7.497], [6.467, 4.566, 5.29], [4.307, 5.895, 1.218], [4.264, 7.48, 3.185], [6.448, 8.792, 3.2], [6.437, 10.658, 1.123], [4.295, 5.931, 5.19], [4.273, 7.489, 7.501], [6.643, 8.965, 7.488], [6.421, 10.652, 5.291], [0.151, 0.014, 9.793], [0.016, 1.691, 11.707], [2.147, 3.086, 11.766], [2.141, 4.568, 9.684], [8.598, 0.182, 13.722], [0.013, 1.657, 16.08], [2.278, 3.274, 16.042], [2.141, 4.569, 13.846], [0.001, 5.988, 9.638], [0.034, 7.462, 11.746], [2.155, 8.947, 11.638], [2.177, 10.65, 9.697], [0.016, 6.023, 13.892], [0.059, 7.434, 16.065], [1.994, 9.132, 16.203], [2.165, 10.649, 13.862], [4.163, 0.148, 9.627], [4.282, 1.662, 11.734], [6.456, 3.054, 11.751], [6.468, 4.566, 9.683], [4.288, 0.307, 13.923], [4.277, 1.683, 16.088], [6.316, 3.236, 16.054], [6.467, 4.566, 13.847], [4.307, 5.895, 9.775], [4.264, 7.48, 11.742], [6.448, 8.792, 11.757], [6.437, 10.658, 9.68], [4.295, 5.931, 13.747], [4.273, 7.489, 16.058], [6.643, 8.965, 16.045], [6.421, 10.652, 13.848], [0.017, 0.12, 18.307], [0.026, 1.555, 20.378], [2.055, 3.045, 20.454], [2.134, 4.523, 18.209], [0.002, 0.098, 22.413], [0.02, 1.539, 24.667], [2.141, 3.132, 24.57], [2.131, 4.528, 22.493], [0.005, 6.086, 18.194], [0.016, 7.574, 20.379], [2.151, 9.131, 20.357], [2.13, 10.681, 18.213], [0.105, 5.992, 22.517], [0.016, 7.575, 24.655], [2.135, 9.156, 24.68], [2.129, 10.679, 22.502], [4.29, 0.031, 18.201], [4.289, 1.558, 20.374], [6.565, 2.958, 20.367], [6.472, 4.532, 18.22], [4.304, 0.005, 22.513], [4.279, 1.551, 24.663], [6.459, 3.045, 24.676], [6.468, 4.542, 22.498], [4.297, 6.06, 18.209], [4.285, 7.573, 20.379], [6.454, 9.106, 20.373], [6.478, 10.679, 18.213], [4.192, 5.97, 22.501], [4.286, 7.575, 24.657], [6.471, 9.131, 24.664], [6.48, 10.678, 22.502], [0.017, 0.12, 26.953], [0.026, 1.555, 29.024], [2.055, 3.045, 29.1], [2.134, 4.523, 26.856], [0.002, 0.098, 31.06], [0.02, 1.539, 33.313], [2.141, 3.132, 33.216], [2.131, 4.528, 31.139], [0.005, 6.086, 26.841], [0.016, 7.574, 29.026], [2.151, 9.131, 29.004], [2.13, 10.681, 26.86], [0.105, 5.992, 31.163], [0.016, 7.575, 33.302], [2.135, 9.156, 33.327], [2.129, 10.679, 31.149], [4.29, 0.031, 26.848], [4.289, 1.558, 29.02], [6.565, 2.958, 29.013], [6.472, 4.532, 26.866], [4.304, 0.005, 31.16], [4.279, 1.551, 33.31], [6.459, 3.045, 33.322], [6.468, 4.542, 31.145], [4.297, 6.06, 26.855], [4.285, 7.573, 29.025], [6.454, 9.106, 29.019], [6.478, 10.679, 26.859], [4.192, 5.97, 31.148], [4.286, 7.575, 33.303], [6.471, 9.131, 33.311], [6.48, 10.678, 31.148]]}, "superlattice_after_relaxing": {"cell_A": [[8.607, 0.0, 0.0], [0.0, 12.172, 0.0], [0.0, 0.0, 34.407]], "symbols": ["Cd", "S", "Cd", "S", "Cd", "Te", "Cd", "S", "Cd", "S", "Cd", "S", "Cd", "S", "Cd", "Te", "Cd", "S", "Cd", "S", "Cd", "S", "Cd", "S", "Cd", "S", "Cd", "Te", "Cd", "Te", "Cd", "Te", "Cd", "S", "Cd", "S", "Cd", "Te", "Cd", "S", "Cd", "S", "Cd", "S", "Cd", "S", "Cd", "Te", "Cd", "S", "Cd", "S", "Cd", "S", "Cd", "S", "Cd", "S", "Cd", "Te", "Cd", "Te", "Cd", "Te", "Al", "As", "Al", "Sb", "Al", "Sb", "Al", "As", "Al", "Sb", "Al", "Sb", "Al", "Sb", "Al", "Sb", "Al", "Sb", "Al", "Sb", "Al", "Sb", "Al", "Sb", "Al", "Sb", "Al", "Sb", "Al", "Sb", "Al", "Sb", "Al", "As", "Al", "Sb", "Al", "Sb", "Al", "As", "Al", "Sb", "Al", "Sb", "Al", "Sb", "Al", "Sb", "Al", "Sb", "Al", "Sb", "Al", "Sb", "Al", "Sb", "Al", "Sb", "Al", "Sb", "Al", "Sb", "Al", "Sb"], "positions_A": [[0.157, -0.027, 0.964], [0.023, 1.505, 3.05], [2.149, 2.915, 3.093], [2.15, 4.423, 0.939], [8.603, -0.006, 5.074], [0.013, 1.428, 7.469], [2.265, 3.066, 7.427], [2.138, 4.359, 5.216], [-0.009, 5.917, 1.018], [0.026, 7.235, 3.227], [2.151, 8.69, 2.996], [2.16, 10.451, 1.052], [0.015, 5.811, 5.361], [0.052, 7.251, 7.503], [1.996, 8.945, 7.554], [2.165, 10.442, 5.195], [4.149, 0.012, 1.115], [4.276, 1.491, 3.246], [6.453, 2.857, 3.153], [6.454, 4.403, 1.052], [4.282, 0.1, 5.402], [4.273, 1.483, 7.545], [6.324, 3.022, 7.45], [6.466, 4.362, 5.25], [4.312, 5.909, 0.906], [4.268, 7.231, 3.094], [6.445, 8.567, 3.112], [6.448, 10.5, 1.066], [4.291, 5.73, 5.138], [4.276, 7.293, 7.452], [6.64, 8.797, 7.426], [6.421, 10.453, 5.201], [0.146, -0.17, 9.785], [0.022, 1.492, 11.725], [2.15, 2.912, 11.742], [2.141, 4.363, 9.636], [8.595, -0.045, 13.736], [-0.011, 1.483, 16.102], [2.295, 3.106, 16.093], [2.152, 4.372, 13.849], [0.0, 5.789, 9.626], [0.038, 7.244, 11.744], [2.156, 8.732, 11.549], [2.166, 10.449, 9.621], [0.009, 5.806, 13.9], [0.0, 7.349, 16.062], [1.969, 9.051, 16.213], [2.161, 10.425, 13.766], [4.162, -0.06, 9.63], [4.279, 1.465, 11.731], [6.455, 2.855, 11.691], [6.466, 4.364, 9.627], [4.299, 0.041, 13.875], [4.31, 1.439, 16.069], [6.306, 3.135, 16.021], [6.453, 4.383, 13.771], [4.305, 5.708, 9.742], [4.261, 7.261, 11.739], [6.449, 8.576, 11.741], [6.439, 10.448, 9.661], [4.293, 5.77, 13.807], [4.314, 7.443, 16.087], [6.653, 9.065, 16.298], [6.435, 10.413, 13.854], [0.016, 0.242, 18.46], [0.032, 1.742, 20.459], [2.055, 3.229, 20.543], [2.119, 4.69, 18.328], [0.003, 0.274, 22.476], [0.02, 1.734, 24.707], [2.141, 3.324, 24.626], [2.129, 4.723, 22.556], [0.004, 6.248, 18.084], [0.019, 7.772, 20.291], [2.157, 9.345, 20.407], [2.148, 10.879, 18.26], [0.104, 6.193, 22.472], [0.019, 7.754, 24.644], [2.139, 9.337, 24.748], [2.132, 10.862, 22.57], [4.299, 0.245, 18.059], [4.286, 1.737, 20.301], [6.57, 3.134, 20.42], [6.49, 4.687, 18.273], [4.304, 0.195, 22.479], [4.28, 1.738, 24.652], [6.46, 3.24, 24.733], [6.469, 4.73, 22.544], [4.304, 6.134, 18.366], [4.284, 7.777, 20.428], [6.452, 9.304, 20.458], [6.464, 10.892, 18.341], [4.191, 6.158, 22.537], [4.287, 7.757, 24.69], [6.471, 9.308, 24.721], [6.478, 10.865, 22.579], [0.017, 0.303, 26.974], [0.024, 1.743, 29.026], [2.058, 3.216, 29.153], [2.137, 4.708, 26.913], [0.008, 0.308, 31.051], [0.032, 1.751, 33.27], [2.147, 3.326, 33.305], [2.132, 4.696, 31.193], [0.008, 6.272, 26.846], [0.015, 7.761, 29.038], [2.152, 9.322, 29.098], [2.131, 10.863, 26.933], [0.118, 6.167, 31.169], [0.056, 7.703, 33.326], [2.144, 9.326, 33.451], [2.126, 10.874, 31.266], [4.29, 0.219, 26.852], [4.294, 1.733, 29.042], [6.564, 3.147, 29.102], [6.473, 4.717, 26.938], [4.302, 0.21, 31.207], [4.263, 1.742, 33.37], [6.455, 3.213, 33.487], [6.468, 4.714, 31.27], [4.297, 6.243, 26.877], [4.288, 7.763, 29.031], [6.454, 9.3, 29.053], [6.478, 10.866, 26.896], [4.181, 6.133, 31.12], [4.252, 7.72, 33.243], [6.469, 9.164, 33.204], [6.485, 10.879, 31.18]]}, "run_times": ["r²SCAN+rVV10 relaxation of a strained layer in VASP, 2 runs (32 atoms): 2,296 to 3,588 s each on 16 vCPUs (Intel Xeon).", "r²SCAN and HSE06 levels of a strained layer in VASP, 2 runs (32 atoms): 837 to 2,662 s each on 16 vCPUs (AMD EPYC, Intel Xeon).", "r²SCAN levels of a strained layer, without and with spin–orbit coupling, in VASP, 2 runs (32 atoms): 426 to 1,406 s each on 16 vCPUs (Intel Xeon).", "r²SCAN relaxation of the superlattice in VASP, 2 runs (128 atoms): 4,659 to 5,059 s each on 60 vCPUs (AMD EPYC)."]}